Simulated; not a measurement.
{"compound": "Ru(thd)3", "formula": "C33H57O6Ru", "g_per_mol": 650.9, "ligands_with_charges_guessed_from_their_bond_lengths": {"thd": "CC(C)(C)C(=O)C=C([O-])C(C)(C)C, bound by 2 O in the start"}, "crystal": "This packing is hypothetical. The start is the measured structure of Sc(thd)3 (at 173 K, Aaron J. Rossini and Robert W. Schurko, 2006, doi:10.1021/ja060477w; COD 4110801), with its Sc replaced by Ru. A real crystal of the compound, if there is one, may pack or join in another way, which would probably make it less volatile. Some of its sites were disordered, and only one of each was kept. As it's used here, it's in C2/c and is made of molecules, with 4 C33H57O6Ru in a primitive cell.", "method": "Plane-wave PAW DFT in VASP 6.6.1, at 520 eV, without spin–orbit coupling. rev-vdW-DF2 relaxed the crystal, with its cell and in its starting symmetry unless a mode at Γ proved clearly unstable, and the free molecule. r²SCAN-D4, r²SCAN+rVV10 and, in all but the dearest crystals, PBE0-D4 are single points on those structures. The compound is taken to stay this crystal and to evaporate whole: melting, other crystal forms, the loss of a ligand and decomposition weren't calculated, so a value doesn't show that it can be sublimed. Each molecule is in a cube that keeps it over 9 Å from its images, with a dipole correction. The crystal's k-mesh is 2×2×1 for its energies, in a primitive cell of 13.2×13.2×22.5 Å, and repeats over at least 10.5 Å for its relaxation. This crystal has no PBE0-D4, as it would probably have taken over 10 hours on the one machine of 32 CPUs that a run has. No larger or smaller molecule was tried in the vapour. Its vibrations weren't calculated, so it has no vapour pressure, and the crystal's stability is untested.", "known_errors": ["In a check against measurements, rev-vdW-DF2 met our marks for enthalpies and temperatures, but missed our mark for changes between like compounds. They're mostly halides, carbonyls, cyclopentadienyls and β-diketonates, with no amide or alkoxide. Some vibrations, single points and gases' shapes were redone after its first scores.", "On 69 measured crystals the enthalpy's mean error was 13% in rev-vdW-DF2, 13% in r²SCAN-D4, 19% in r²SCAN+rVV10 and 11% in PBE0-D4, with biases of +8%, +3%, +17% and +3%. Part of that is the measurements', as two of one compound differ by 13% on average, in the 39 that have several. In rev-vdW-DF2 the change between 92 like pairs was off by 14 kJ/mol (81% of its mean size), with the right sign in 40 of the 53 changes of 10 kJ/mol or more.", "On 29, the kelvins at which a measured pressure is reached were off by 8%, 12%, 8% and 12%, in that order of methods, and the pressures by a mean 1.0, 1.6, 1.0 and 1.7 powers of ten. For the 16 metal-organics, hypothetical packings included, log10 of the calculated pressure over the measured one averaged +1.2, +1.9, +0.1 and +2.4, and 9 M(acac)3's entropies of sublimation were 12 to 20% too high, which r²SCAN+rVV10's high enthalpies offset.", "Hypothetical packings were off by 24% in 25 enthalpies and 15% in 6 temperatures, in rev-vdW-DF2. The worst temperature, ZrBr4's, was off by -44%.", "A second DFT program, our DFT code, repeated 44 early crystals' static energies on the same structures. It differed by a mean 1.5% in r²SCAN+rVV10, but was always lower in rev-vdW-DF2: by 4 to 7% for compounds with carbon, and by up to 18% for halides.", "In small crystals, 680 eV (six tested) or finer grids (five) moved the static energies by 0.6% at most. Another 3 Å on the least vacuum and the mesh's least repeat (eleven) moved them by up to 0.3%, or 2% in SbI3. A larger cell for the vibrations moved six crystals' entropies by up to 1.6%, and their lowest optical modes by up to 7%, but in 39 whose first cell had forces of over 0.04 eV/Å it moved the entropy by up to 6%, and in 17 of those a low mode by 10 to 58%. ", "For a random 30 early molecules of over 35 atoms, a longer search of the gas's shapes, from another seed, gained at most 0.6 kJ/mol (0.3% of the static energy). "], "spin": {"net_unpaired_electrons": "1", "about": "The lowest that was found in r²SCAN, for the molecule relaxed in each of its lower spins. It's held in both phases, with the crystal's molecules parallel.", "others_in_kJ_per_mol_above_it": {"3": 162}}, "sublimation": [{"change": "Ru(thd)3, crystal → Ru(thd)3, gas", "static_energy_kJ_per_mol": {"rev-vdW-DF2": 153.8, "r²SCAN-D4": 133.4, "r²SCAN+rVV10": 158.2, "range": "24.8 kJ/mol, 17% of their mean size"}, "enthalpy_at_298_K_kJ_per_mol_guessed_as_2RT_less": {"rev-vdW-DF2": 148.8, "r²SCAN-D4": 128.5, "r²SCAN+rVV10": 153.3, "range": "24.8 kJ/mol, 17% of their mean size"}}], "parts_of_the_first_static_energy_kJ_per_mol": {"parting_the_rigid_molecules_in_rev-vdW-DF2": 163.4, "their_relaxing_in_the_gas_in_rev-vdW-DF2": -9.6, "the_D4_term_of_r²SCAN-D4": 106.2}, "in_rev-vdW-DF2": {"mean_bonds_Å": {"relaxed_crystal": {"Ru–O": 2.001}, "gas": {"Ru–O": 1.995}}, "crystal": {"density_g_per_cm3": 1.201, "short_contacts_between_molecules_Å": {"C···H": 2.68, "H···H": 2.17, "C···C": 3.41, "Ru···C": 4.36}, "space_group": "C2/c", "hall_symbol": "-C 2yc", "cell_Å_and_degrees": [20.002, 17.333, 22.792, 90.0, 114.323, 90.0], "fractional_sites": "Ru 0.5000 0.5447 0.2500; Ru 0.5000 0.0406 0.2500; O 0.4429 0.6232 0.2768; O 0.5784 0.5403 0.3395; O 0.9427 0.9669 0.2739; O 0.4274 0.0367 0.2890; O 0.5618 0.1183 0.3165; O 0.4392 0.9631 0.1865; C 0.5047 0.5950 0.3890; C 0.0000 0.8570 0.2500; C 0.4471 0.6267 0.3345; C 0.5672 0.5580 0.3902; C 0.9485 0.8932 0.2682; C 0.3389 0.7160 0.2835; C 0.8337 0.0989 0.3466; C 0.4064 0.7161 0.4032; C 0.7031 0.5596 0.4546; C 0.6280 0.4433 0.4535; C 0.6215 0.5625 0.5134; C 0.8984 0.8690 0.3503; C 0.8993 0.7596 0.2790; C 0.8154 0.8726 0.2323; C 0.3825 0.6659 0.3423; C 0.6294 0.5323 0.4534; C 0.8914 0.8471 0.2825; C 0.5071 0.0917 0.3898; C 0.5000 0.8530 0.2500; C 0.4426 0.0552 0.3483; C 0.5628 0.1215 0.3732; C 0.4466 0.8892 0.1956; C 0.8091 0.5658 0.3219; C 0.8964 0.5582 0.4378; C 0.3778 0.9424 0.3662; C 0.1045 0.7504 0.4235; C 0.6509 0.1317 0.4912; C 0.6935 0.1618 0.4051; C 0.3134 0.8627 0.1384; C 0.4018 0.7558 0.1465; C 0.3931 0.8699 0.0770; C 0.8823 0.5313 0.3697; C 0.6278 0.1658 0.4234; C 0.3895 0.8431 0.1401; H 0.5021 0.6048 0.4351; H 0.0000 0.7943 0.2500; H 0.3722 0.7650 0.2799; H 0.2902 0.7391 0.2885; H 0.3207 0.6827 0.2385; H 0.7820 0.1220 0.3457; H 0.8615 0.0658 0.3914; H 0.8205 0.0592 0.3056; H 0.4454 0.7612 0.4036; H 0.4318 0.6822 0.4479; H 0.3577 0.7449 0.4043; H 0.7485 0.5375 0.4982; H 0.7067 0.6232 0.4555; H 0.7101 0.5389 0.4119; H 0.6727 0.4212 0.4976; H 0.6349 0.4204 0.4113; H 0.0754 0.9217 0.4520; H 0.6692 0.5441 0.5568; H 0.5720 0.5398 0.5174; H 0.6193 0.6261 0.5139; H 0.8553 0.8395 0.3603; H 0.9522 0.8511 0.3874; H 0.8927 0.9316 0.3545; H 0.8551 0.7310 0.2879; H 0.9518 0.7385 0.3156; H 0.8950 0.7400 0.2316; H 0.7718 0.8461 0.2432; H 0.8074 0.8547 0.1833; H 0.8096 0.9357 0.2326; H 0.0133 0.6019 0.4389; H 0.5000 0.7903 0.2500; H 0.7982 0.5491 0.2723; H 0.8102 0.6294 0.3248; H 0.7636 0.5453 0.3333; H 0.9016 0.6215 0.4423; H 0.9462 0.5321 0.4748; H 0.8498 0.5411 0.4488; H 0.3328 0.9221 0.3783; H 0.4294 0.9163 0.4005; H 0.3676 0.9222 0.3175; H 0.0576 0.7550 0.4370; H 0.0889 0.7775 0.3759; H 0.1505 0.7836 0.4589; H 0.6626 0.0695 0.4919; H 0.1090 0.6399 0.5102; H 0.7014 0.1606 0.5247; H 0.7100 0.1015 0.4034; H 0.7405 0.1931 0.4412; H 0.6806 0.1876 0.3576; H 0.3033 0.9253 0.1331; H 0.2702 0.8330 0.0975; H 0.3094 0.8438 0.1830; H 0.4553 0.7400 0.1469; H 0.3592 0.7272 0.1045; H 0.3988 0.7316 0.1899; H 0.3850 0.9326 0.0705; H 0.3504 0.8403 0.0356; H 0.4469 0.8558 0.0770"}, "gas": {"Ru(thd)3": {"search": "The learned potential OrbMol-v2 relaxed 32 shaken starts, with any groups turned, and no other isomer tried. DFT relaxed the shape that it has in the crystal's start, and the potential's lowest. They ended within 0.3 kJ/mol.", "ligand_atoms_at_bonding_distance": "Ru has 6 O", "dipole_D_in_r²SCAN": 0.76, "structure_Å": "Ru -0.144 0.195 0.059; O -1.409 1.360 -0.979; O -1.598 -1.097 0.480; O -0.493 1.213 1.754; O 1.392 1.376 -0.396; O 0.182 -0.773 -1.644; O 1.084 -0.941 1.128; C -3.134 -0.281 -1.162; C 1.612 2.340 1.782; C 1.731 -2.342 -0.706; C -2.513 0.947 -1.486; C -2.697 -1.201 -0.203; C 0.386 1.932 2.354; C 2.037 2.094 0.472; C 0.994 -1.772 -1.759; C 1.748 -1.938 0.641; C -3.330 3.282 -1.769; C -2.121 2.101 -3.639; C -4.476 1.461 -3.058; C -3.823 -2.391 1.667; C -2.607 -3.677 -0.125; C -4.809 -2.590 -0.630; C -1.374 3.084 3.687; C 1.001 3.240 4.474; C -0.201 1.042 4.586; C 2.978 3.536 -1.322; C 4.222 1.492 -0.533; C 4.110 3.536 0.915; C -0.324 -2.714 -3.648; C 2.043 -3.485 -3.358; C 1.584 -1.128 -4.080; C 1.601 -3.182 2.782; C 3.551 -1.652 2.333; C 3.380 -3.853 1.147; C -3.134 1.932 -2.487; C -3.504 -2.454 0.160; C -0.026 2.343 3.775; C 3.338 2.678 -0.092; C 1.091 -2.295 -3.200; C 2.580 -2.672 1.704; H -4.078 -0.495 -1.651; H 2.253 2.965 2.395; H 2.358 -3.190 -0.961; H -4.050 3.185 -0.941; H -3.721 4.029 -2.479; H -2.378 3.646 -1.359; H -2.502 2.833 -4.369; H -1.959 1.144 -4.163; H -1.153 2.450 -3.254; H -5.235 1.336 -2.271; H -4.378 0.511 -3.606; H -4.852 2.216 -3.767; H -4.361 -3.302 1.973; H -4.460 -1.522 1.897; H -2.900 -2.309 2.257; H -3.125 -4.601 0.180; H -1.660 -3.602 0.428; H -2.376 -3.751 -1.200; H -5.325 -3.513 -0.321; H -4.627 -2.658 -1.714; H -5.492 -1.747 -0.441; H -1.273 4.017 3.110; H -1.726 3.341 4.699; H -2.131 2.456 3.197; H 1.153 4.188 3.934; H 0.638 3.486 5.484; H 1.976 2.739 4.585; H -0.538 1.280 5.608; H 0.751 0.491 4.655; H -0.944 0.386 4.109; H 3.896 3.932 -1.784; H 2.342 4.388 -1.034; H 2.435 2.937 -2.068; H 5.145 1.868 -1.004; H 3.689 0.857 -1.255; H 4.504 0.872 0.332; H 5.031 3.911 0.441; H 4.405 2.957 1.805; H 3.524 4.409 1.243; H -0.307 -3.023 -4.705; H -0.688 -3.565 -3.048; H -1.032 -1.881 -3.531; H 2.058 -3.800 -4.413; H 1.721 -4.350 -2.756; H 3.075 -3.225 -3.073; H 1.629 -1.446 -5.135; H 2.593 -0.805 -3.775; H 0.908 -0.266 -3.996; H 2.160 -3.681 3.590; H 0.891 -3.909 2.355; H 1.025 -2.349 3.209; H 4.112 -2.125 3.155; H 3.003 -0.785 2.728; H 4.277 -1.292 1.585; H 3.947 -4.325 1.965; H 4.105 -3.533 0.382; H 2.725 -4.623 0.710"}}}, "run_times": ["r²SCAN single point on a molecule, to choose its spin, in VASP, 4 runs (97 atoms): 184 to 296 s each on 32 vCPUs (AMD EPYC).", "rev-vdW-DF2 relaxation of a molecule in VASP, 3 runs (97 atoms): 3,952 to 6,906 s each on 32 vCPUs (AMD EPYC, Intel Xeon).", "rev-vdW-DF2 relaxation of a crystal and its cell in VASP, 3 runs (388 atoms): 9,334 to 14,351 s each on 32 vCPUs (AMD EPYC).", "single points on a crystal, up to r²SCAN+rVV10, in VASP (388 atoms): 31,653 s on 32 vCPUs (Intel Xeon).", "rev-vdW-DF2 single point on a molecule in its crystal's shape, in VASP, 2 runs (97 atoms): 603 to 2,139 s each on 32 vCPUs (AMD EPYC).", "a search of a molecule's shapes, with the learned potential OrbMol-v2 (97 atoms): 417 s on 8 vCPUs (AMD EPYC).", "single points on a molecule, up to r²SCAN+rVV10, in VASP (97 atoms): 1,431 s on 32 vCPUs (Intel Xeon).", "single points on a molecule, up to PBE0, in VASP (97 atoms): 1,724 s on 32 vCPUs (AMD EPYC)."]}